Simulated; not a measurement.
{"formula": "RbBaInP2", "space_group": "C2/m", "property": "relaxed structure and formation energy", "method": {"name": "r²SCAN+rVV10", "program": "dft"}, "notes": ["A learned potential took the relaxation's first steps, and DFT finished it. No distortion of lower symmetry was looked for, except any that an order of spins or orbitals brings, so the crystal may be unstable against one.", "The hull is built from a list of measured and predicted phases of these elements, in the same method. Most of those were relaxed by a learned potential and then loosely by DFT, which in a few left the potential's cell as it was.", "A label such as P1 counts that element's sites, in the structure's order.", "The formation energy is relative to bcc Rb, bcc Ba, fcc In and black P (measured enthalpies usually start from red P or else from white P, which lies higher).", "Our list of phases has no other structure of this formula, so none was compared."], "caution": "Some of these results are doubtful; see the notes after them.", "values": {"formation_energy_eV_per_atom": -0.758, "energy_above_hull_meV_per_atom": 69, "cohesive_energy_eV_per_atom": 3.32, "band_gap_eV": 0.64, "gap_is_direct": false, "least_direct_gap_eV": 0.68, "density_g_per_cm3": 4.07, "volume_Å3_per_atom": 32.62, "magnetic_order": "none", "dimensions_of_bonding": 3, "is_polar": false, "nearest_neighbours_Å": {"In–P": 2.57, "Ba–P": 3.13, "Rb–P": 3.3}, "neighbours": {"Rb": "4 P (2 at 3.30, 1 at 3.32 and 1 at 3.61 Å) [RbP₄, with angles of 84, 110 and 137°]", "Ba": "5 P (2 at 3.13, 1 at 3.14 and 2 at 3.27 Å) [BaP₅ square pyramid]", "In": "4 P (1 at 2.57, 1 at 2.64 and 2 at 2.72 Å) [InP₄ tetrahedron, angles 100 to 114°]", "P1": "2 In at 2.72 Å (109° apart), 3 Ba (1 at 3.14 and 2 at 3.27 Å) and 2 Rb at 3.32 and 3.61 Å", "P2": "2 In at 2.57 and 2.64 Å (80° apart), 2 Ba at 3.13 Å and 2 Rb at 3.30 Å"}, "shortest_distances_of_other_pairs_Å": {"In–In": 3.35, "Ba–In": 3.72, "Rb–In": 3.81, "Rb–Rb": 3.97}, "lowest_mixture_of_other_formulas": [{"formula": "RbInP", "space_group": "C2/m", "share_of_atoms": 0.433, "formation_energy_eV_per_atom": -0.534, "structure_is_by_analogy": true}, {"formula": "Ba3InP3", "space_group": "Pnma", "share_of_atoms": 0.389, "formation_energy_eV_per_atom": -1.162, "structure_is_by_analogy": true}, {"formula": "Rb5P4", "space_group": "C2/m", "share_of_atoms": 0.1, "formation_energy_eV_per_atom": -0.521, "structure_is_by_analogy": true}, {"formula": "Ba3P4", "space_group": "Fdd2", "share_of_atoms": 0.078, "formation_energy_eV_per_atom": -1.186, "structure_is_from": "the Materials Project"}], "energy_above_that_mixture_meV_per_atom": 69}, "structure": {"cell": {"a": 16.879, "b": 4.427, "c": 9.802, "beta": 117.01}, "sites": [["Rb", "4i", 0.0946, 0, 0.4325], ["Ba", "4i", 0.2361, 0, 0.1746], ["In", "4i", 0.4423, 0, 0.1008], ["P", "4i", 0.1196, 0, 0.8181], ["P", "4i", 0.3883, 0, 0.8024]], "relaxed_in": "r²SCAN+rVV10", "before_relaxation": {"source": "a calculated one from the Alexandria database", "space_group": "C2/m", "cell": {"a": 17.067, "b": 4.483, "c": 9.936, "beta": 115.68}, "sites": [["Rb", "4i", 0.0901, 0, 0.4247], ["Ba", "4i", 0.2319, 0, 0.168], ["In", "4i", 0.4414, 0, 0.1007], ["P", "4i", 0.1213, 0, 0.8171], ["P", "4i", 0.3909, 0, 0.8062]]}}, "notes_on_the_results": {"notes": ["With a gap as narrow as this crystal's, r²SCAN+rVV10 can put the wrong valley lowest, as it does in Ge.", "Through its 5 P, Ba shares edges with 4 Ba and 3 In, and corners with 4 In. Through its 4 P, In shares edges with 3 Ba and 1 In, and corners with 4 Ba and 2 In (In–P–In 109°). That count leaves out Rb.", "No moments survive from a start with parallel spins.", "The band gap is indirect, from the zone-boundary point k = (0, 0, 0.5) to Γ. The least direct gap lies at Γ. Here k is in the reciprocal axes of the conventional cell.", "At its size, the gap in r²SCAN+rVV10 is typically 20 to 40% too narrow, by our tests, and can be under half the real one."], "on_the_method": {"known_error": "On compounds with a large volume per atom in our tests, it missed measured formation enthalpies by 0.06 eV per atom and volumes by 1.7% on average. Its competing phases and elements may have used any of our builds. Put on one zero, their energies agreed within 0.13 meV per atom in nine of ten, but about one magnetic run in fifty ended in another state."}}, "run_times": {"relaxation_and_ground_state": ["The learned potential PET-MAD, first guess at the structure, which DFT may not use (10 atoms): 7 s on 4 vCPUs (AMD EPYC).", "r²SCAN+rVV10 single point (10 atoms, 36 k-points, spin-polarised): 15 s on 4 vCPUs (Intel Xeon).", "r²SCAN+rVV10 single point (10 atoms, 120 k-points): 7 s on 16 vCPUs (Intel Xeon).", "r²SCAN+rVV10 relaxation (10 atoms, 60 k-points, 7 steps): 11 s on 16 vCPUs (Intel Xeon).", "r²SCAN+rVV10 single point with band energies, 2 runs (10 atoms, 80 k-points): 5 s (bands at 16 k-points) and 12 s (bands at 113 k-points) on 16 vCPUs (Intel Xeon).", "Together these used 11 vCPU-minutes."]}}